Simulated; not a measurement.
{"series": "Ions by the loss of SiH3 from MCp2(SiH3), in the gas", "what_changes": "the central atom, M", "about": "These values are gathered from the members' own records, and the series may have further members that aren't given here. A pair of members is compared in the methods that have both. The methods disagree on it if two put it in opposite orders, each by more than any stated margin, and it's otherwise too close to tell if one is within that margin. Signs are counted likewise. A percentage is null where the mean size is within the margin. Agreement between methods doesn't show that they're right.", "quantities": [{"quantity": "the threshold at 0 K of dissociative attachment, with the electron on what is lost, in eV", "methods_and_checks": ["A threshold is the least energy that an electron has to bring for the parts at rest, with no barrier or resonance calculated, and a negative one means that the step gives out energy. Single points in PySCF, in a triple-zeta basis with diffuse functions (quadruple zeta for CCSD(T)), on ωB97X-D3(BJ) structures, with a shared spin–orbit shift and, unless the value is vertical, zero-point energy. A member may never have been made. Each ion has the lowest form that any start reached. Other isomers weren't searched for, and may lie lower. Thresholds of attachment aren't checked against measurements."], "members": [{"member": "e⁻ + ScCp2(SiH3) → ScCp2 + SiH3⁻", "ωB97M-V": 1.01, "PBE0-D3(BJ)": 1.1, "r²SCAN-D4": 1.07, "B2GP-PLYP-D3(BJ)": 1.37}, {"member": "e⁻ + YCp2(SiH3) → YCp2 + SiH3⁻", "ωB97M-V": 1.47, "PBE0-D3(BJ)": 1.46, "r²SCAN-D4": 1.37, "B2GP-PLYP-D3(BJ)": 1.62}, {"member": "e⁻ + LaCp2(SiH3) → LaCp2 + SiH3⁻", "ωB97M-V": 1.25, "PBE0-D3(BJ)": 1.22, "r²SCAN-D4": 1.1, "B2GP-PLYP-D3(BJ)": 1.39}], "agreement": {"margin": 0.05, "all methods": {"on_each_member's_sign": {"agree": 3, "disagree": 0}, "on_each_pair's_order": {"agree": 2, "disagree": 0, "too_close_to_tell": 1}}, "PBE0-D3(BJ) against ωB97M-V": {"on_each_member's_sign": {"agree": 3, "disagree": 0}, "on_each_pair's_order": {"agree": 3, "disagree": 0}, "mean_difference": 0.0167, "mean_absolute_difference_as_percent_of_the_mean_size": 3.5, "mean_absolute_difference_in_changes_between_members_as_percent_of_their_mean_size": 26.1}, "r²SCAN-D4 against ωB97M-V": {"on_each_member's_sign": {"agree": 3, "disagree": 0}, "on_each_pair's_order": {"agree": 2, "disagree": 0, "too_close_to_tell": 1}, "mean_difference": -0.0633, "mean_absolute_difference_as_percent_of_the_mean_size": 8.3, "mean_absolute_difference_in_changes_between_members_as_percent_of_their_mean_size": 45.7}, "B2GP-PLYP-D3(BJ) against ωB97M-V": {"on_each_member's_sign": {"agree": 3, "disagree": 0}, "on_each_pair's_order": {"agree": 2, "disagree": 0, "too_close_to_tell": 1}, "mean_difference": 0.217, "mean_absolute_difference_as_percent_of_the_mean_size": 17.4, "mean_absolute_difference_in_changes_between_members_as_percent_of_their_mean_size": 47.8}}}, {"quantity": "the threshold at 0 K of dissociative ionisation, in eV", "methods_and_checks": ["A threshold is the least energy that an electron has to bring for the parts at rest, with no barrier or resonance calculated, and a negative one means that the step gives out energy. Single points in PySCF, in a triple-zeta basis with diffuse functions (quadruple zeta for CCSD(T)), on ωB97X-D3(BJ) structures, with a shared spin–orbit shift and, unless the value is vertical, zero-point energy. A member may never have been made. Each ion has the lowest form that any start reached. Other isomers weren't searched for, and may lie lower. The check that follows covers only the members that are marked as within it. On 16 measured thresholds of dissociative ionisation (of halomethanes, three hydrides and three carbonyls), ωB97M-V is off by a mean of 0.25 eV (2.1%), which passes the limit of 3% that was set beforehand, as do its trends."], "members": [{"member": "e⁻ + ScCp2(SiH3) → ScCp2⁺ + SiH3 + 2 e⁻", "ωB97M-V": 7.65, "PBE0-D3(BJ)": 7.58, "r²SCAN-D4": 7.51, "B2GP-PLYP-D3(BJ)": 7.65}, {"member": "e⁻ + YCp2(SiH3) → YCp2⁺ + SiH3 + 2 e⁻", "ωB97M-V": 7.6, "PBE0-D3(BJ)": 7.49, "r²SCAN-D4": 7.43, "B2GP-PLYP-D3(BJ)": 7.58}, {"member": "e⁻ + LaCp2(SiH3) → LaCp2⁺ + SiH3 + 2 e⁻", "ωB97M-V": 7.22, "PBE0-D3(BJ)": 7.15, "r²SCAN-D4": 7.09, "B2GP-PLYP-D3(BJ)": 7.23}], "agreement": {"margin": 0.05, "all methods": {"on_each_member's_sign": {"agree": 3, "disagree": 0}, "on_each_pair's_order": {"agree": 2, "disagree": 0, "too_close_to_tell": 1}}, "PBE0-D3(BJ) against ωB97M-V": {"on_each_member's_sign": {"agree": 3, "disagree": 0}, "on_each_pair's_order": {"agree": 2, "disagree": 0, "too_close_to_tell": 1}, "mean_difference": -0.0833, "mean_absolute_difference_as_percent_of_the_mean_size": 1.1, "mean_absolute_difference_in_changes_between_members_as_percent_of_their_mean_size": 9.3}, "r²SCAN-D4 against ωB97M-V": {"on_each_member's_sign": {"agree": 3, "disagree": 0}, "on_each_pair's_order": {"agree": 2, "disagree": 0, "too_close_to_tell": 1}, "mean_difference": -0.147, "mean_absolute_difference_as_percent_of_the_mean_size": 2.0, "mean_absolute_difference_in_changes_between_members_as_percent_of_their_mean_size": 9.3}, "B2GP-PLYP-D3(BJ) against ωB97M-V": {"on_each_member's_sign": {"agree": 3, "disagree": 0}, "on_each_pair's_order": {"agree": 2, "disagree": 0, "too_close_to_tell": 1}, "mean_difference": -0.00333, "mean_absolute_difference_as_percent_of_the_mean_size": 0.1, "mean_absolute_difference_in_changes_between_members_as_percent_of_their_mean_size": 7.0}}}, {"quantity": "the threshold at 0 K of dissociative attachment, with the electron on what remains, in eV", "methods_and_checks": ["A threshold is the least energy that an electron has to bring for the parts at rest, with no barrier or resonance calculated, and a negative one means that the step gives out energy. Single points in PySCF, in a triple-zeta basis with diffuse functions (quadruple zeta for CCSD(T)), on ωB97X-D3(BJ) structures, with a shared spin–orbit shift and, unless the value is vertical, zero-point energy. A member may never have been made. Each ion has the lowest form that any start reached. Other isomers weren't searched for, and may lie lower. Thresholds of attachment aren't checked against measurements."], "members": [{"member": "e⁻ + ScCp2(SiH3) → ScCp2⁻ + SiH3", "note": "The singlet of ScCp2⁻ lies too close to its triplet to be sure of its spin.", "ωB97M-V": 2.61, "PBE0-D3(BJ)": 2.34, "r²SCAN-D4": 2.12, "B2GP-PLYP-D3(BJ)": 2.67}, {"member": "e⁻ + YCp2(SiH3) → YCp2⁻ + SiH3", "note": "In ωB97M-V, YCp2⁻ is a mixture of spins (⟨S²⟩ is 0.22, against 0.00 for a pure singlet), and no energy is corrected for that.", "ωB97M-V": 2.61, "PBE0-D3(BJ)": 2.39, "r²SCAN-D4": 2.17, "B2GP-PLYP-D3(BJ)": 2.54}, {"member": "e⁻ + LaCp2(SiH3) → LaCp2⁻ + SiH3", "note": "The triplet of LaCp2⁻ lies too close to its singlet to be sure of its spin. In ωB97M-V, LaCp2⁻ is a mixture of spins (⟨S²⟩ is 0.59, against 0.00 for a pure singlet), and no energy is corrected for that.", "ωB97M-V": 2.31, "PBE0-D3(BJ)": 2.06, "r²SCAN-D4": 1.86, "B2GP-PLYP-D3(BJ)": 2.19}], "agreement": {"margin": 0.05, "all methods": {"on_each_member's_sign": {"agree": 3, "disagree": 0}, "on_each_pair's_order": {"agree": 2, "disagree": 0, "too_close_to_tell": 1}}, "PBE0-D3(BJ) against ωB97M-V": {"on_each_member's_sign": {"agree": 3, "disagree": 0}, "on_each_pair's_order": {"agree": 2, "disagree": 0, "too_close_to_tell": 1}, "mean_difference": -0.247, "mean_absolute_difference_as_percent_of_the_mean_size": 9.8, "mean_absolute_difference_in_changes_between_members_as_percent_of_their_mean_size": 16.7}, "r²SCAN-D4 against ωB97M-V": {"on_each_member's_sign": {"agree": 3, "disagree": 0}, "on_each_pair's_order": {"agree": 2, "disagree": 0, "too_close_to_tell": 1}, "mean_difference": -0.46, "mean_absolute_difference_as_percent_of_the_mean_size": 18.3, "mean_absolute_difference_in_changes_between_members_as_percent_of_their_mean_size": 16.7}, "B2GP-PLYP-D3(BJ) against ωB97M-V": {"on_each_member's_sign": {"agree": 3, "disagree": 0}, "on_each_pair's_order": {"agree": 2, "disagree": 0, "too_close_to_tell": 1}, "mean_difference": -0.0433, "mean_absolute_difference_as_percent_of_the_mean_size": 3.3, "mean_absolute_difference_in_changes_between_members_as_percent_of_their_mean_size": 60.0}}}]}